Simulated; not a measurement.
{"property": "core-level binding energies and their shifts (XPS)", "surface": "bare RuAl(110)", "species": "SiMe3Cl (chlorotrimethylsilane), after a reaction on the surface. It is split into C2H6Si (bonded to the surface's Ru), CH3 (bonded to the surface's Ru) and Cl (bonded to the surface's Al and Ru). Within the adsorbate 1 Si–C and 1 Si–Cl bonds opened.", "structure_from": "r²SCAN+rVV10 in our DFT code relaxed it, after a search with a learned potential. That search was for the whole adsorbate and met this product on the way, so other products may lie lower, and the barrier to it wasn't calculated. In that functional it lies at -2.15 eV from the clean slab and the free adsorbate.", "series": ["Core levels of the products of the adsorption of trimethylsilyl compounds, Me3SiX, on bare RuAl(110), changing the group X", "Core levels of the products of the adsorption of the methylchlorosilanes on bare RuAl(110), changing the number of Cl", "Core levels of the products of the adsorption of SiMe3Cl on bare silicides and aluminides, changing the compound"], "slab": "The slab was cut from the bulk crystal, with 4 atomic layers. The lowest 2 are held at the bulk's places. Here its cell has 32 Ru, 32 Al, Si, 3 C, 9 H and Cl in all, on 1.00 nm², which makes 1.00 of the added species per nm².", "definition": "A binding energy is the energy that takes one electron out of that atom's core shell, with the other electrons relaxed and the nuclei held, as in the main line of an X-ray photoelectron spectrum (XPS). It counts from the Fermi level. For a shift from a gas, the clean face's work function is added. A shift is this line less the other, so that a positive one is a higher binding energy. Its initial-state part is the change in the depth of the shell's Kohn–Sham level without a hole, and its final-state part is the rest, which is negative where the hole is better screened. Satellites, multiplets and vibrations are left out.", "method": "Plane-wave PAW DFT in VASP 6.6.1, in r²SCAN, RPBE and PBEsol, all on that one structure, with a cutoff of 450 eV, real-space projectors, Gaussian smearing of 0.15 eV, a Γ-centred 3×3 mesh, and the Coulomb kernel cut off across the vacuum. The PAW files are Ru, Al_GW, Si_GW, C, H and Cl_GW. Each energy is the difference of two self-consistent total energies, with and without the hole (ΔSCF). The hole is spherical and has no spin, and the rest of the core is frozen. The runs have no spin. The electron goes to the Fermi level. Our own classical correction, for a charge and its mirror image with the calculated dipole, takes out the repulsion of the hole's periodic images. Charges are Bader's, from critic2, and count the hole's own. They're only a rough guide to a shift, since a hole makes its atom's basin swell, and the border between two atoms of one element moves easily. So a species' gain of Bader electrons overstates what the hole draws from the slab, most of all where its atom is bonded to the surface. A bond here is a distance within about 0.4 Å of the sum of two covalent radii. For H that is 0.3 Å, so a line's fragment may be named without an H that bridges to the surface.", "scale": "The calculation gives only differences, so each functional is made to match one measured line of each element, which no shift depends on: Si 2p3/2 at 107.1 eV in SiH4 gas (our estimate from the 107.3 eV that Ozaki et al., 2016 give for Si 2p, which we take for the doublet's centre); Cl 2p3/2 at 207.39 eV in HCl gas (as given by Beach, 1985); C 1s at 290.84 eV in CH4 gas (as given by Wang and Chong, 2025); Ru 3d5/2 at 280 eV from the Fermi level in ruthenium (as given by the X-Ray Data Booklet); Al 2p3/2 at 72.7 eV from the Fermi level in aluminium (as given by Preobrajenski et al., 2021).", "known_errors": "Our lab check was on faces of metals, clean and with atoms or small molecules. r²SCAN missed 19 measured shifts of the substrate's own top atoms by 0.07 eV on average, or 20% of their mean size (RPBE by 0.06 eV and PBEsol by 0.06 eV), and by 0.1 at most, and had the right sign in 15 of the 15 of 0.2 eV or more. It missed 34 binding energies by 0.20 eV on average, or 0.05% (RPBE by 0.26 eV and PBEsol by 0.27 eV), and by 0.7 at most. In a change of those from one species or surface to another it missed by 0.29 eV, or 23% of the changes' mean size. That met our own marks. It had no case like this one, with such a species on this sort of substrate, so these values' errors may be larger. The scale of Ru and Al is set in a metallic crystal, and carries over to other materials less well. On such scales r²SCAN's binding energies of gases were off from measurements by -0.1 to +0.1 eV for Sn, -1.2 to -0.3 eV for Ti, -1.1 to -0.3 eV for Cr, +0.3 to +0.4 eV for Fe and +0.2 to +0.9 eV for Co (at most 0.3%), and no other element was tested. A distance between such a line and another element's has that error too, and shifts between like compounds should be surer. On the molecules by which we chose the PAW files, r²SCAN's shifts differed on average from those of all-electron PySCF, whose whole core relaxes, by 0.18 eV for Si (7%; 6 molecules; 0.11 eV in the final-state part alone), 0.09 eV for Cl (3%; 7 molecules; 0.03 eV in the final-state part alone), 0.05 eV for C (1%; 10 molecules; 0.03 eV in the final-state part alone), 0.34 eV for Ru (5%; 3 molecules; 0.07 eV in the final-state part alone) and 0.15 eV for Al (6%; 6 molecules; 0.09 eV in the final-state part alone). In tests on Al, Cu or Ru, a line moved by 0.02 eV on average and 0.07 at most with the holes twice as far apart, at the same coverage (6 holes, in PBEsol); by 0.01 eV on average and 0.02 at most with a finer k-mesh (6 holes, in PBEsol); by 0.04 eV on average and 0.14 at most with a cutoff of 600 eV and exact projectors (6 holes, in r²SCAN). At the top of a tall species the holes' distance moved one by 0.11 eV. No thicker slab of a metal was tested. No shift of a surface species from a free molecule was checked against measurements, and such a one also has the error of the face's vacuum level. The lines are for this coverage, and include the field of the species in the other cells. In three PBEsol tests outside metals, a quarter of the coverage moved a line by 0.14 to 0.37 eV, or 14 to 27% of the species' change to the vacuum level. A line also depends on its structure: bonds 0.02 Å shorter moved one molecule's Hf 4f by 0.22 eV.", "not_calculated": "The lines of 1 further sort of atom in or beside the species.", "substrate": {"about": "Its own lines are of a hole in a supercell of 128 atoms of the bulk crystal, at the slab's calculated lattice. The scales' crystals have lattices of their own, so even a pure metal's line can differ a little from the one that sets its scale.", "binding_energy_eV": {"Ru 3d5/2": {"r²SCAN": 278.67, "RPBE": 278.71, "PBEsol": 278.68}, "Al 2p3/2": {"r²SCAN": 71.62, "RPBE": 71.71, "PBEsol": 71.67}}, "clean_face's_work_function_eV": {"r²SCAN": 4.75, "RPBE": 4.58, "PBEsol": 4.8}, "work_function_with_the_species_in_r²SCAN_eV": 4.38}, "lines": [{"line": "Si 2p3/2", "atom": "Si1", "which_is": "Si in C2H6Si, bonded to 2 C, and to 2 Ru of the surface", "atoms_like_it_with_itself": 1, "bond_lengths_ang": {"C": [1.89, 1.89], "surface Ru": [2.37, 2.42]}, "height_over_the_clean_face's_outermost_heavy_atom_ang": 2.1, "binding_energy_eV": {"r²SCAN": 99.08, "RPBE": 99.17, "PBEsol": 99.24}, "shifts": [{"from": "free SiMe3Cl's Si bonded to 3 C and Cl", "eV": {"r²SCAN": -3.09, "RPBE": -3.06, "PBEsol": -2.85}, "initial-state_part_in_r²SCAN_eV": 0.0, "final-state_part_in_r²SCAN_eV": -3.09}], "in_r²SCAN": {"bader_charge_without_and_with_the_hole_e": [1.83, 0.77], "species'_gain_of_bader_electrons_with_the_hole": 1.41, "correction_for_the_hole's_images_already_included_eV": -0.01}}, {"line": "Cl 2p3/2", "atom": "Cl2", "which_is": "Cl, bonded to 2 Ru and Al of the surface", "atoms_like_it_with_itself": 1, "bond_lengths_ang": {"surface Ru": [2.46, 2.49], "surface Al": [2.47]}, "height_over_the_clean_face's_outermost_heavy_atom_ang": 2.0, "binding_energy_eV": {"r²SCAN": 198.84, "RPBE": 198.89, "PBEsol": 198.95}, "shifts": [{"from": "free SiMe3Cl's Cl bonded to Si", "eV": {"r²SCAN": -1.74, "RPBE": -1.79, "PBEsol": -1.57}, "initial-state_part_in_r²SCAN_eV": 1.56, "final-state_part_in_r²SCAN_eV": -3.3}], "in_r²SCAN": {"bader_charge_without_and_with_the_hole_e": [-0.63, -0.11], "species'_gain_of_bader_electrons_with_the_hole": 0.56, "correction_for_the_hole's_images_already_included_eV": -0.01}}, {"line": "C 1s", "atom": "C3", "which_is": "C in CH3, bonded to 3 H, and to 2 Ru of the surface", "atoms_like_it_with_itself": 1, "bond_lengths_ang": {"H": [1.09, 1.09, 1.18], "surface Ru": [2.2, 2.35]}, "height_over_the_clean_face's_outermost_heavy_atom_ang": 1.9, "binding_energy_eV": {"r²SCAN": 283.82, "RPBE": 283.9, "PBEsol": 283.97}, "shifts": [{"from": "free SiMe3Cl's C bonded to 3 H and Si", "eV": {"r²SCAN": -1.58, "RPBE": -1.64, "PBEsol": -1.43}, "initial-state_part_in_r²SCAN_eV": 1.67, "final-state_part_in_r²SCAN_eV": -3.25}], "in_r²SCAN": {"bader_charge_without_and_with_the_hole_e": [-0.31, -1.09], "species'_gain_of_bader_electrons_with_the_hole": 0.73, "correction_for_the_hole's_images_already_included_eV": -0.01}}, {"line": "C 1s", "atom": "C4", "which_is": "C in C2H6Si, bonded to 3 H and Si", "atoms_like_it_with_itself": 2, "bond_lengths_ang": {"H": [1.09, 1.09, 1.09], "Si": [1.89]}, "height_over_the_clean_face's_outermost_heavy_atom_ang": 3.3, "binding_energy_eV": {"r²SCAN": 283.48, "RPBE": 283.54, "PBEsol": 283.54}, "shifts": [{"from": "free SiMe3Cl's C bonded to 3 H and Si", "eV": {"r²SCAN": -1.92, "RPBE": -1.99, "PBEsol": -1.85}, "initial-state_part_in_r²SCAN_eV": 0.32, "final-state_part_in_r²SCAN_eV": -2.24}], "in_r²SCAN": {"bader_charge_without_and_with_the_hole_e": [-0.71, -1.38], "species'_gain_of_bader_electrons_with_the_hole": 0.71, "correction_for_the_hole's_images_already_included_eV": -0.09}}, {"line": "Ru 3d5/2", "atom": "Ru5", "which_is": "surface Ru bonded to H, 6 Al and 4 Ru, and to C of the species", "atoms_like_it_with_itself": 1, "bond_lengths_ang": {"H": [1.84], "Al": [2.56, 2.57, 2.57, 2.59, 2.6, 2.65], "Ru": [2.81, 3.01, 3.02, 3.14], "species C": [2.35]}, "height_over_the_clean_face's_outermost_heavy_atom_ang": 0.1, "binding_energy_eV": {"r²SCAN": 278.79, "RPBE": 278.81, "PBEsol": 278.78}, "shifts": [{"from": "the substrate's own line", "eV": {"r²SCAN": 0.12, "RPBE": 0.1, "PBEsol": 0.1}, "initial-state_part_in_r²SCAN_eV": 0.21, "final-state_part_in_r²SCAN_eV": -0.09}], "in_r²SCAN": {"bader_charge_without_and_with_the_hole_e": [-1.65, -1.51], "correction_for_the_hole's_images_already_included_eV": 0.0}}, {"line": "Al 2p3/2", "atom": "Al6", "which_is": "surface Al bonded to 6 Ru and 3 Al, and to Cl of the species", "atoms_like_it_with_itself": 1, "bond_lengths_ang": {"Ru": [2.53, 2.54, 2.56, 2.57, 2.65, 2.68], "Al": [2.91, 2.99, 2.99], "species Cl": [2.47]}, "height_over_the_clean_face's_outermost_heavy_atom_ang": 0.0, "binding_energy_eV": {"r²SCAN": 72.24, "RPBE": 72.3, "PBEsol": 72.28}, "shifts": [{"from": "the substrate's own line", "eV": {"r²SCAN": 0.62, "RPBE": 0.6, "PBEsol": 0.61}, "initial-state_part_in_r²SCAN_eV": 0.77, "final-state_part_in_r²SCAN_eV": -0.15}], "in_r²SCAN": {"bader_charge_without_and_with_the_hole_e": [1.85, 0.52], "correction_for_the_hole's_images_already_included_eV": 0.0}}, {"line": "Ru 3d5/2", "atom": "Ru7", "which_is": "surface Ru bonded to 6 Al and 4 Ru, and to C and Si of the species", "atoms_like_it_with_itself": 1, "bond_lengths_ang": {"Al": [2.6, 2.6, 2.6, 2.61, 2.71, 2.79], "Ru": [2.81, 3.09, 3.13, 3.14], "species C": [2.2], "species Si": [2.37]}, "height_over_the_clean_face's_outermost_heavy_atom_ang": 0.2, "binding_energy_eV": {"r²SCAN": 279.13, "RPBE": 279.14, "PBEsol": 279.09}, "shifts": [{"from": "the substrate's own line", "eV": {"r²SCAN": 0.46, "RPBE": 0.43, "PBEsol": 0.41}, "initial-state_part_in_r²SCAN_eV": 0.42, "final-state_part_in_r²SCAN_eV": 0.04}], "in_r²SCAN": {"bader_charge_without_and_with_the_hole_e": [-1.55, -1.47], "correction_for_the_hole's_images_already_included_eV": 0.0}}, {"line": "Ru 3d5/2", "atom": "Ru8", "which_is": "surface Ru bonded to 6 Al and 4 Ru, and to Si and Cl of the species", "atoms_like_it_with_itself": 1, "bond_lengths_ang": {"Al": [2.55, 2.6, 2.61, 2.68, 2.71, 2.72], "Ru": [2.88, 3.09, 3.09, 3.13], "species Si": [2.42], "species Cl": [2.49]}, "height_over_the_clean_face's_outermost_heavy_atom_ang": 0.2, "binding_energy_eV": {"r²SCAN": 278.95, "RPBE": 278.98, "PBEsol": 278.95}, "shifts": [{"from": "the substrate's own line", "eV": {"r²SCAN": 0.29, "RPBE": 0.27, "PBEsol": 0.26}, "initial-state_part_in_r²SCAN_eV": 0.29, "final-state_part_in_r²SCAN_eV": 0.0}], "in_r²SCAN": {"bader_charge_without_and_with_the_hole_e": [-1.61, -1.47], "correction_for_the_hole's_images_already_included_eV": 0.0}}], "agreement_of_the_functionals": {"shifts_whose_sign_they_agree_on": 8, "shifts_whose_sign_they_disagree_on": 0, "their_mean_span": "0.11 eV, or 9% of the shifts' mean size"}, "clean_face's_top_atoms'_binding_energies_in_r²SCAN_eV": ["Ru bonded to 6 Al and 4 Ru, 0.0 Å deep: 278.53", "Al bonded to 6 Ru and 4 Al, 0.0 Å deep: 71.71", "Al bonded to 8 Ru and 6 Al, 2.1 Å deep: 71.68", "Ru bonded to 8 Al and 6 Ru, 2.1 Å deep: 278.81"], "structure": {"about": "In Å, with z along the outward normal. The atoms with lines are numbered, and the rest of the species and the slab's nearest atoms follow.", "cell_ang": [[11.907, 0.0, 0.0], [-5.954, 8.42, 0.0], [0.0, 0.0, 21.0]], "atoms": ["Si1 0.00 0.00 0.00", "Cl2 3.15 0.76 -0.08", "C3 -2.91 0.02 -0.11", "C4 0.08 1.45 1.21", "Ru5 -4.32 0.05 -2.00", "Al6 3.03 2.24 -2.05", "Ru7 -1.52 0.04 -1.81", "Ru8 1.56 0.01 -1.85", "H -0.84 1.48 1.80", "H 0.91 1.31 1.90", "H 0.20 2.43 0.73", "C 0.05 -1.47 1.20", "H -0.68 -1.32 2.00", "H -0.13 -2.43 0.72", "H 1.04 -1.51 1.67", "H -2.76 -0.86 0.51", "H -2.77 0.90 0.51", "H -4.09 0.01 -0.17", "Ru 4.44 0.00 -2.03", "Ru 4.57 4.26 -2.08", "Ru 1.49 4.26 -2.08", "Al 0.04 -2.02 -2.08", "Ru 1.55 2.14 -4.13", "Al -2.92 0.04 -4.14", "Ru 4.52 2.14 -4.14", "Al -5.89 -1.98 -2.06", "Al -5.89 2.07 -2.05", "Al -2.92 -2.13 -2.11", "Al -2.92 2.23 -2.09", "Al 0.04 2.10 -2.08", "Al 3.02 -2.14 -2.08", "Al -5.90 0.03 -4.13", "Al 0.07 0.04 -4.10", "Al 3.03 0.03 -4.14", "Al 3.04 4.25 -4.16", "Ru -4.41 2.13 -4.16", "Ru -4.41 -2.06 -4.16", "Ru 1.53 -2.06 -4.14", "Ru -1.43 2.13 -4.15", "Ru -1.43 -2.05 -4.16"]}, "run_times": ["the ground state of a slab in VASP, in PBEsol and then RPBE and then r²SCAN (78 atoms): 813 s on 16 vCPUs (Intel Xeon).", "a core hole of a slab in VASP, in PBEsol and then RPBE and then r²SCAN, 8 runs (78 atoms): 679 to 1,027 s each on 16 vCPUs (AMD EPYC, Intel Xeon)."]}